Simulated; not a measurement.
{"formula": "Pt5Te4", "space_group": "P2_1/c", "property": "band gap", "method": {"name": "HSE06, without phonons or spin–orbit coupling, but for the values that name the coupling", "program": "dft", "known_error": "In our tests HSE06 closed several narrow gaps, of up to 0.3 eV, and an optical one of 0.75 eV. A zero can also be false where the real crystal has a lower symmetry."}, "notes": ["The calculation keeps the crystal's symmetry, so it could miss a gap that needs orbitals or charges to order, or atoms to pair."], "values": {"band_gap_eV": 0.0, "band_gap_with_spin_orbit_eV": 0.0}, "structure": {"cell": {"a": 6.936, "b": 4.923, "c": 11.766, "beta": 101.82}, "sites": [["Pt", "2a", 0, 0, 0], ["Pt", "4e", 0.2222, 0.1641, 0.6717], ["Pt", "4e", 0.3303, 0.6654, 0.0057], ["Te", "4e", 0.0889, 0.1363, 0.362], ["Te", "4e", 0.4816, 0.5452, 0.3563]], "relaxed_in": "r²SCAN", "starting_structure": "a calculated one from the Open Quantum Materials Database"}, "ground_state": {"method": "r²SCAN", "program": "dft", "energy_above_hull_meV_per_atom": 4, "band_gap_eV": 0.0, "band_gap_with_spin_orbit_eV": 0.0, "magnetic_order": "none"}, "notes_on_the_results": {"notes": ["When HSE06 is made self-consistent with spin–orbit coupling, there is still no gap."]}, "run_times": {"this_property": ["HSE06 single point with band energies (18 atoms, 50 k-points, bands at 13 k-points): 60 s on 32 vCPUs (AMD EPYC).", "HSE06 single point (18 atoms, 50 k-points): 2.8 min on 32 vCPUs (AMD EPYC).", "r²SCAN+SOC single point with band energies (18 atoms, 72 k-points, with a search for the band edges over many further k-points): 2.1 min on 16 vCPUs (AMD EPYC).", "HSE06+SOC single point with band energies (18 atoms, 50 k-points, bands at 4 k-points): 22 min on 8 vCPUs (AMD EPYC).", "Together these used 5.6 vCPU-hours."]}}